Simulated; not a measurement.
{"formula": "C4H6HgN8", "space_group": "I4_1/a", "property": "relaxed structure and formation energy", "method": {"name": "r²SCAN+rVV10", "program": "dft", "known_error": "On molecular and organic crystals with hydrogen in our tests, none with a Hubbard U, it put 14 formation energies 0.1 eV per atom below their measured enthalpies, and made volumes 5% too small, on average. Its competing phases and elements may have used any of our builds. Put on one zero, their energies agreed within 0.13 meV per atom in nine of ten, but about one magnetic run in fifty ended in another state."}, "notes": ["The values with spin–orbit coupling rest on a further run, with no atom moved. All the others leave it out.", "The hull is built from a list of measured and predicted phases of these elements, in the same method. Most of those were relaxed by a learned potential and then loosely by DFT, which in a few left the potential's cell as it was.", "The formation energy leaves out zero-point energy, which matters with so much hydrogen.", "An organic compound can lie far above the hull and still keep, since its bonds change only over high barriers.", "The groups are judged by their atoms' distances, and leave out bonds to metals.", "A label such as Hg1 counts that element's sites, in the structure's order.", "Our list of phases has no other structure of this formula, so none was compared.", "The gap in r²SCAN+rVV10 is typically 20 to 30% too narrow, by our tests."], "caution": "Some of these results are doubtful; see the notes after them.", "values": {"formation_energy_eV_per_atom": 0.131, "energy_above_hull_meV_per_atom": 317, "cohesive_energy_eV_per_atom": 4.29, "band_gap_eV": 4.14, "gap_is_direct": false, "least_direct_gap_eV": 4.23, "density_g_per_cm3": 3.0, "volume_Å3_per_atom": 10.69, "magnetic_order": "none", "formation_energy_with_spin_orbit_eV_per_atom": 0.13, "band_gap_with_spin_orbit_eV": 4.1, "least_direct_gap_with_spin_orbit_eV": 4.18, "covalent_groups_of_non_metals_per_formula_unit": {"C2H3N4": 2}, "dimensions_of_bonding": 3, "is_polar": false, "nearest_neighbours_Å": {"C–H": 1.09, "N–N": 1.29, "C–N": 1.33, "Hg–N": 2.23}, "neighbours": {"Hg1 and Hg2": "4 N at 2.23 to 2.24 Å [HgN₄, with angles of 97, 108, 113 and 138°]", "C1": "2 N at 1.33 Å (108° apart) and 1 C at 1.47 Å", "C2": "3 H at 1.09 Å and 1 C at 1.47 Å", "N1 and N2": "1 C at 1.33 Å, 1 N at 1.35 Å (C–N–N 107 to 108°) and 1 Hg at 2.23 to 2.24 Å", "N3 and N4": "2 N at 1.29 to 1.35 Å (109° apart)", "H1, H2 and H3": "1 C at 1.09 Å"}, "lowest_mixture_of_other_formulas": [{"formula": "C3H6N6", "space_group": "P2_1/c", "share_of_atoms": 0.789, "formation_energy_eV_per_atom": -0.23}, {"formula": "N2", "space_group": "P4_2/mnm", "share_of_atoms": 0.105, "formation_energy_eV_per_atom": -0.047, "structure_is_from": "the Materials Project"}, {"formula": "C", "share_of_atoms": 0.053}, {"formula": "Hg", "share_of_atoms": 0.053}], "energy_above_that_mixture_meV_per_atom": 317}, "measured": ["Measured at 298 K: a = 11.329 Å and c = 13.174 Å (Liu et al., Journal of Solid State Chemistry, 2018; COD 1561063). The relaxed volume is 3.9% smaller. In the measured cell, the relaxed fractional coordinates put every atom but H within 0.17 Å of its measured place, and every H within 0.62 Å. A measured place of H is often rough, above all where it was found with X-rays, which hardly see H and put it too near the atom that it is bonded to.", "Measured: volume 11.12 Å³/atom (298 K, diffraction)."], "structure": {"origin_choice": 2, "cell": {"a": 11.576, "c": 12.127}, "sites": [["Hg", "4a", 0, 0.25, 0.125], ["Hg", "4b", 0, 0.25, 0.625], ["C", "16f", 0.015, 0.0126, 0.2748], ["C", "16f", 0.1019, 0.0557, 0.3536], ["N", "16f", 0.0291, 0.4282, 0.1907], ["N", "16f", 0.0318, 0.0927, 0.7268], ["N", "16f", 0.1028, -0.0016, 0.8633], ["N", "16f", 0.1046, 0.0971, 0.8139], ["H", "16f", 0.1095, 0.1491, 0.3457], ["H", "16f", 0.0772, 0.0343, 0.4379], ["H", "16f", 0.1865, 0.0177, 0.3372]], "relaxed_in": "r²SCAN+rVV10", "before_relaxation": {"source": "a measured one from the Crystallography Open Database", "space_group": "I4_1/a", "origin_choice": 2, "cell": {"a": 11.329, "c": 13.174}, "sites": [["Hg", "4a", 0, 0.25, 0.125], ["Hg", "4b", 0, 0.25, 0.625], ["C", "16f", 0.0185, 0.0153, 0.2732], ["C", "16f", 0.1075, 0.064, 0.3444], ["N", "16f", 0.027, 0.4266, 0.1949], ["N", "16f", 0.0278, 0.0926, 0.7236], ["N", "16f", 0.1025, 0.0019, 0.8527], ["N", "16f", 0.1035, 0.1012, 0.803], ["H", "16f", 0.0865, 0.1435, 0.362], ["H", "16f", 0.1098, 0.0164, 0.4047], ["H", "16f", 0.1837, 0.0635, 0.3126]]}}, "notes_on_the_results": {"notes": ["DFT reaches this structure both by itself and after a learned potential has taken the relaxation's first steps. No distortion of lower symmetry was looked for, except any that an order of spins or orbitals brings, so the crystal may be unstable against one.", "Its cell's c ends 8% shorter than in the measured structure from which it began, which is beyond the usual error.", "The formation energy is relative to solid Hg, graphite, N₂ molecules and H₂ molecules.", "No moments survive from a start with parallel spins.", "The band gap is indirect, from the zone-boundary point k = (0.5, 0.5, 0.5) to Γ. The least direct gap lies at Γ. Here k is in the reciprocal axes of the conventional cell."]}, "run_times": {"relaxation_and_ground_state": ["The learned potential PET-MAD, first guess at the structure, which DFT may not use (76 atoms): 34 s on 4 vCPUs (AMD EPYC).", "r²SCAN+rVV10 single point, 4 runs (76 atoms): from 8 s (2×2×2 k-mesh) to 17 s (4×4×4 k-mesh) on 16 vCPUs (AMD EPYC), summing to 55 s.", "r²SCAN+rVV10 relaxation, 4 runs (76 atoms): from 10 s (2×2×2 k-mesh, 2 steps) to 34 s (16 k-points, 12 steps) on 16 vCPUs (AMD EPYC), summing to 87 s.", "r²SCAN+rVV10 single point with band energies, 2 runs (76 atoms, 16 k-points): 11 s (bands at 7 k-points) and 14 s (bands at 14 k-points) on 16 vCPUs (AMD EPYC).", "r²SCAN+rVV10+SOC single point with band energies (76 atoms, 2×2×2 k-mesh, bands at 7 k-points): 31 s on 16 vCPUs (AMD EPYC).", "Together these used 55 vCPU-minutes."]}}